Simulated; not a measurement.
{"material": "amorphous Ge₂₉As₂₂Se₂₇S₂₂", "nominal_atomic_percent": {"As": 22.0, "Ge": 29.0, "S": 22.0, "Se": 27.0}, "how_its_cells_were_made": "A learned potential (a NEP) cooled 6 melts of about 100 atoms (starting temperature 1200 K) at 0.7 K/ps, under 0.3 GPa, and another, PET-MAD, annealed them. VASP, in r²SCAN+rVV10 without spin, then relaxed each glass's atoms and volume at 0 K. The melts were cooled under a load, which was chosen to bring six trial glasses near their measured densities. So fast a quench leaves more disorder than a real glass has, and the composition may really crystallise or unmix.", "cell": "Number 1 of 6. One cell's values scatter about the glass's.", "atoms_in_the_cell": {"As": 22, "Ge": 29, "S": 22, "Se": 27}, "structure": {"method": "A learned potential's quench, last relaxed in r²SCAN+rVV10 by our DFT code.", "cubic_cell_side_angstrom": 13.832, "positions_angstrom": {"As": [[1.29, 4.13, 7.36], [12.79, 7.33, 8.85], [0.88, 3.62, 5.02], [11.58, 3.76, 3.11], [6.75, 6.79, 3.21], [12.0, 4.18, 13.43], [6.0, 6.01, 0.96], [7.06, 8.06, 0.0], [12.39, 13.37, 7.74], [4.48, 7.68, 3.73], [9.34, 2.1, 8.22], [11.48, 1.74, 6.96], [2.73, 6.69, 9.37], [4.71, 8.06, 6.16], [10.93, 6.59, 7.46], [7.23, 9.09, 2.32], [0.39, 5.92, 12.14], [12.33, 5.53, 1.56], [2.16, 5.58, 4.16], [9.34, 7.28, 0.61], [3.01, 10.44, 11.52], [2.27, 5.71, 13.82]], "Ge": [[10.07, 3.68, 10.01], [5.57, 2.8, 6.9], [13.29, 2.75, 8.36], [4.27, 12.55, 11.99], [6.45, 10.78, 9.78], [8.41, 3.33, 4.78], [6.96, 8.3, 7.46], [10.47, 8.46, 5.89], [11.1, 12.62, 9.62], [0.28, 0.57, 9.18], [8.04, 13.02, 11.43], [4.9, 13.39, 5.61], [1.64, 13.46, 4.03], [12.29, 13.07, 2.76], [13.77, 0.41, 11.71], [11.2, 10.07, 2.57], [13.2, 2.09, 13.63], [0.94, 6.58, 7.58], [2.04, 8.15, 13.77], [2.05, 11.89, 7.12], [7.48, 3.69, 12.4], [6.0, 0.96, 0.18], [2.71, 0.81, 0.85], [12.82, 9.76, 8.35], [11.83, 12.17, 13.2], [9.19, 5.95, 10.59], [7.3, 0.88, 3.4], [3.75, 4.91, 8.04], [0.88, 5.99, 2.04]], "S": [[0.27, 12.32, 12.77], [1.0, 11.64, 5.17], [3.7, 9.66, 13.52], [1.25, 10.17, 8.34], [11.84, 10.58, 10.23], [5.84, 2.19, 12.15], [6.15, 12.84, 3.79], [8.3, 8.5, 5.51], [1.86, 4.96, 10.51], [9.21, 1.25, 4.56], [4.21, 11.49, 6.61], [2.34, 12.74, 2.01], [4.52, 1.87, 1.58], [7.29, 10.6, 7.77], [2.28, 13.74, 8.4], [3.15, 0.94, 5.04], [9.0, 13.08, 9.23], [11.41, 0.09, 11.45], [9.34, 2.58, 11.84], [5.5, 12.61, 0.01], [13.49, 0.72, 3.97], [4.76, 3.25, 9.07]], "Se": [[6.28, 2.99, 3.81], [7.92, 10.52, 11.57], [10.2, 9.58, 0.48], [2.85, 0.67, 12.27], [12.44, 3.92, 10.22], [4.5, 9.44, 9.89], [11.54, 10.52, 6.52], [9.62, 5.06, 3.73], [9.46, 7.71, 9.01], [5.04, 5.68, 6.19], [1.19, 2.56, 1.23], [1.0, 8.41, 2.07], [4.98, 9.85, 2.84], [8.12, 0.77, 1.17], [1.14, 7.43, 5.37], [11.56, 0.52, 0.87], [12.51, 4.52, 5.21], [5.69, 13.1, 10.12], [8.07, 3.96, 7.08], [13.33, 11.07, 2.05], [7.87, 4.46, 0.76], [0.62, 8.4, 11.88], [6.44, 0.53, 7.09], [10.29, 12.05, 3.61], [10.43, 7.07, 12.27], [11.46, 8.03, 3.75], [6.89, 5.52, 11.0]]}}, "density": {"method": "The volume that VASP's r²SCAN+rVV10 gave after the learned potential's quench.", "known_error": "It was about 4% under the measured density in 32 chalcogenide glasses and films.", "g_per_cm3": 4.14}, "thermal_conductivity": {"method": "Calculated by the harmonic theory of Allen and Feldman, in r²SCAN+rVV10 without spin, by our plane-wave PAW DFT code. That relaxed the cell's atoms again at its volume, to 0.003 eV/Å, and found its force constants by perturbation theory, at 300 eV and Γ. They were interpolated to 4×4×4 wavevectors, with the long-ranged forces of the Born charges. A mode's diffusivity sums its couplings to the others by the heat flux, and we gave that sum's delta function a Gaussian's standard deviation of 0.5 meV, which is four spacings of the lower half of the modes. The modes have Bose–Einstein statistics, and the structure is frozen at every temperature. Anharmonicity, the long free paths of sound waves, any electrons' heat and a film's interfaces are left out.", "known_error": "It usually reads low, and it failed its check on changes. For about 35 chalcogenide glasses and films at room temperature, it gave a median of about 0.75 of the measured value, and 0.6 to 1.15 for eight in ten. Most bulk selenides read about 0.7, as did Ge₂Sb₂Te₅, the best-measured film, while one laboratory's films and two Te-rich glasses mostly read high. It followed the changes among bulk Ge–Ga–Se glasses, but among like tellurides it did worse than assuming none. Other temperatures are unchecked, and many such glasses soften or crystallise below 600 K.", "at_300_k_w_per_m_k": 0.202, "along_x_y_and_z_at_300_k_w_per_m_k": [0.196, 0.177, 0.232], "by_temperature_w_per_m_k": {"100 K": 0.176, "150 K": 0.19, "200 K": 0.196, "250 K": 0.2, "300 K": 0.202, "400 K": 0.203, "500 K": 0.204, "600 K": 0.205}}, "dielectric_response": {"method": "Perturbation theory in r²SCAN+rVV10 by our DFT code, on one shifted k-point, with the ions' part from the harmonic modes at Γ. One soft mode can dominate that part in a cell.", "known_error": "These weren't checked against measurements, and defect levels in a quenched cell's gap can inflate them. In 99 chalcogenide cells the electronic constant was a median 6% above that of a method in VASP, and the static one 9%. In this cell, the program warned that the k-points may be too few for this response.", "electronic_dielectric_constant": 9.73, "static_dielectric_constant": 20.5, "mean_born_charges_e": {"As": 0.3, "Ge": 2.39, "S": -1.7, "Se": -1.42}}, "run_times": ["r²SCAN+rVV10 relaxation, perturbation theory with a field and Allen–Feldman sums in our DFT code (100 atoms): 841 s on 16 vCPUs (AMD EPYC)."]}